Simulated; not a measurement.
{"formula": "LaFe2Al5", "space_group": "Immm", "property": "magnetocrystalline anisotropy and orbital moments", "method": {"name": "r²SCAN with spin–orbit coupling, in the projected form, by second variation, summed by tetrahedra", "program": "dft", "known_error": "On 20 ferromagnetic metals in our tests, given their measured structures and orders, it had the measured easy direction for 16 and the anisotropy constant within a factor of two for 10, but another order can reverse its sign. r²SCAN has no unique form for spins that can tilt. On 60 random magnets with small cells, in the DFT code but with smearing, older PAW data and coarser k-meshes, the spin–orbit part in its multicollinear form, which we trust less, differed from the projected form's by a median of 21%, and had the other sign for 6. In the projected form, second variation came within 10% of self-consistent runs for 56 of the 58 of those that had both."}, "notes": ["The anisotropy is for 0 K, and includes the dipolar energy. We haven't tested the orbital moments against measurements.", "The remaining notes are on the crystal's structure and ground state.", "r²SCAN puts the magnetic metals Cr, Fe and Co too low in energy beside many of their compounds, so one that has been made can seem unstable, most of all where that element is among its competing phases.", "r²SCAN can give a metal moments that are too large, or that the real one lacks, and can choose the wrong order."], "structure": {"cell": {"a": 3.964, "b": 7.291, "c": 9.743}, "sites": [["La", "2a", 0, 0, 0], ["Fe", "4j", 0.5, 0, 0.2583], ["Al", "2d", 0.5, 0, 0.5], ["Al", "8l", 0, 0.1869, 0.3404]], "relaxed_in": "r²SCAN", "starting_structure": "a calculated one from the Alexandria database"}, "values": {"anisotropy_constant_MJ_per_m3": 0.17, "anisotropy_energy_meV_per_magnetic_atom": 0.076, "easy_axis": "a", "hard_axis": "b", "direction_is_clear_of_the_k_point_error": true, "orbital_moments_μB": {"spins along a": {"La": -0.006, "Fe": 0.059}, "spins along c": {"La": -0.001, "Fe": 0.053}}}, "ground_state": {"method": "r²SCAN", "program": "dft", "energy_above_hull_meV_per_atom": 83, "magnetic_order": "antiferromagnetic"}, "notes_on_the_results": {"notes": ["In the calculated order, spins are parallel out to 3.96 Å, and opposed in all of the Fe–Fe pairs at 4.15 Å and in none at 4.71 Å. The real crystal's pattern can be another.", "Spin–orbit coupling is added to the collinear state by second variation. In r²SCAN the spin moments within atomic spheres are La ±0.07, Fe ±2.13 μB.", "The easiest direction is a. Spins along c cost 0.076 meV per magnetic atom more, and along b, the hardest, 0.302. The barrier between the first two is K = 0.172 MJ/m³, to within about 0.031 from the k-points and how they are summed.", "In meV per magnetic atom, the energy along c less that along a is made of +0.070 from spin–orbit coupling in second variation with smearing, +0.002 from removing the smearing and +0.004 from the dipolar fields between the atoms (without a sample's shape). Half the change in each element's spin–orbit energy is La −0.023, Fe +0.095, Al −0.004. That splits what two elements cause together equally between them, and would add up to the first part if second order were exact.", "Orbital moments are means over a site's atoms, projected on orthogonalised (Löwdin) atomic orbitals, in second variation, and positive where parallel to the atom's spin.", "The dipolar part is summed over the spin density of the run without spin–orbit coupling. It leaves out each atom's field on itself, taking an atom to be all the points that lie nearest to it. With touching spheres as the atoms, it would be +0.007 meV per magnetic atom, in place of +0.004.", "In its projected form, r²SCAN sees the spin density only along the direction that is being tested, so a tilt of the spins away from that direction has no exchange field.", "The finest k-mesh has 1,440 points. The directions' energies are summed on it by tetrahedra, which have no smearing but converge more slowly with the k-mesh. The density, the spin and orbital moments and the elements' shares have a Gaussian smearing of 0.1 eV. The PAW data and the cutoff, of 561 eV, are the defaults of the DFT code."]}, "run_times": {"this_property": ["r²SCAN single point (16 atoms, 180 k-points, spin-polarised): 30 s on 8 vCPUs (Intel Xeon).", "NumPy and SciPy, dipolar sum over the spin density: 8 s on 8 vCPUs (Intel Xeon).", "r²SCAN single point with force-theorem magnetic anisotropy, continued from the converged state (16 atoms, 180 k-points, 1,440-point k-mesh for the non-self-consistent bands, spin-polarised): 7.2 min on 8 vCPUs (Intel Xeon).", "Together these used 63 vCPU-minutes."]}}